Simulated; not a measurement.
{"formula": "Cs2Se3", "space_group": "Cmc2_1", "property": "Seebeck coefficient against doping and temperature", "of": {"carriers": "electrons"}, "method": {"name": "Boltzmann equation at a constant relaxation time, on HSE06's bands with spin–orbit coupling, as our own script fitted them to its levels and r²SCAN's", "program": "The DFT code and BoltzTraP2 26.3.1", "known_error": "In our only tests with gaps over 1 eV in r²SCAN, on three oxides and TiCoSb, whose gaps reach 2.2 eV, it fell short of all 14 measured coefficients, typically by a third. Our checks add no k-points between the lines that a note describes, so a value can occasionally be off by several times what they show, above all where many bands cross near an edge, as in a supercell."}, "notes": ["Each mass is that of one parabolic band with as many electrons and the same conductivity or Seebeck coefficient.", "While one sign of carrier conducts, the coefficient depends on how the relaxation time changes with energy, and not on its length. The second set of values has scattering in proportion to the density of states, which in doped crystals missed measurements by more, nearly always falling short, and sometimes had the wrong sign.", "The highest power factor is sought among the dopings of 10¹⁷ to 10²¹ per cm³ that give the coefficient the carriers' own sign, and leave the Fermi level within 0.5 eV of the gap.", "Doping only moves the Fermi level in the static crystal's bands, which is crude at 10²¹ per cm³. Phonon drag and polarons are left out, and whether the crystal can be so doped or so heated isn't calculated."], "caution": "Some of these results are doubtful; see the notes after them.", "values": {"net_doping_per_cm3": [1e+18, 1e+19, 1e+20, 1e+21], "seebeck_coefficient_microvolt_per_K": {"300 K": [-459, -264, -100, -19], "600 K": [-550, -353, -169, -38], "900 K": [-602, -404, -213, -56]}, "seebeck_coefficient_with_scattering_by_density_of_states_microvolt_per_K": {"300 K": [-414, -221, -64, -10], "600 K": [-499, -302, -123, -22], "900 K": [-551, -354, -167, -32]}, "seebeck_coefficient_by_axis_microvolt_per_K": {"a": {"300 K": [-458, -264, -100, -18], "600 K": [-551, -354, -170, -37], "900 K": [-603, -405, -214, -55]}, "b": {"300 K": [null, null, null, null], "600 K": [null, null, null, null], "900 K": [null, null, null, null]}, "c": {"300 K": [-460, -265, -101, -20], "600 K": [-552, -355, -171, -40], "900 K": [-605, -407, -216, -61]}}, "conductivity_over_relaxation_time_1e18_per_ohm_m_s": {"300 K": [0.057, 0.57, 5.4, 40], "600 K": [0.054, 0.54, 5.2, 39], "900 K": [0.05, 0.5, 4.9, 37]}, "conductivity_over_relaxation_time_by_axis_1e18_per_ohm_m_s": {"a": {"300 K": [0.11, 1.1, 10, 75], "600 K": [0.1, 0.99, 9.6, 73], "900 K": [0.094, 0.93, 9.1, 70]}, "b": {"300 K": [null, null, null, null], "600 K": [null, null, null, null], "900 K": [null, null, null, null]}, "c": {"300 K": [0.058, 0.58, 5.6, 43], "600 K": [0.055, 0.55, 5.4, 42], "900 K": [0.052, 0.52, 5.1, 41]}}, "undoped_seebeck_coefficient_microvolt_per_K": {"900 K": -876}, "undoped_seebeck_coefficient_with_scattering_by_density_of_states_microvolt_per_K": {"900 K": -928}, "undoped_seebeck_coefficient_by_axis_microvolt_per_K": {"a": {"900 K": -931}, "b": {"900 K": null}, "c": {"900 K": -804}}, "undoped_conductivity_over_relaxation_time_1e18_per_ohm_m_s": {"900 K": 0.00061}, "undoped_conductivity_over_relaxation_time_by_axis_1e18_per_ohm_m_s": {"a": {"900 K": 0.0011}, "b": {"900 K": null}, "c": {"900 K": 0.00066}}, "undoped_carriers_of_each_sign_per_cm3": {"900 K": 1.2e+16}, "fermi_level_above_the_conduction_band_bottom_eV": {"300 K": [-0.07, -0.01, 0.09, 0.41], "600 K": [-0.2, -0.08, 0.07, 0.41], "900 K": [-0.36, -0.17, 0.03, 0.4]}, "conductivity_mass_in_electron_masses": {"300 K": [0.49, 0.49, 0.52, 0.71], "600 K": [0.52, 0.53, 0.55, 0.73], "900 K": [0.56, 0.56, 0.58, 0.75]}, "seebeck_mass_in_electron_masses": {"300 K": [0.76, 0.76, 0.78, 0.62], "600 K": [0.78, 0.78, 0.79, 0.63], "900 K": [0.77, 0.77, 0.77, 0.64]}, "highest_power_factor_over_relaxation_time_1e10_W_per_m_K2_s": {"300 K": 5.7, "600 K": 15, "900 K": 24}, "doping_at_that_power_factor_per_cm3": {"300 K": 6e+19, "600 K": 2e+20, "900 K": 2e+20}, "seebeck_coefficient_at_that_power_factor_microvolt_per_K": {"300 K": -134, "600 K": -140, "900 K": -155}, "gap_of_these_bands_eV": 1.63}, "structure": {"cell": {"a": 7.907, "b": 11.497, "c": 8.147}, "sites": [["Cs", "4a", 0, 0.076, 0], ["Cs", "4a", 0, 0.4052, 0.2213], ["Se", "4a", 0, 0.2877, 0.6777], ["Se", "8b", 0.2375, 0.3328, 0.8463]], "relaxed_in": "r²SCAN+rVV10", "starting_structure": "a measured one from the Crystallography Open Database"}, "ground_state": {"method": "r²SCAN+rVV10", "program": "dft", "energy_above_hull_meV_per_atom": 0, "magnetic_order": "none"}, "notes_on_the_results": {"notes": ["The bands are r²SCAN's, corrected by a fit to HSE06's own levels at 37 k-points. Near the edges the fit misses a point that is left out of it by about 3 meV, on average.", "The bands have a gap of 1.63 eV, against a gap of 1.02 eV in r²SCAN with spin–orbit coupling.", "Within 0.3 eV of their bottom, the conduction bands have minima at the zone-boundary point k = (0, 1, 0) (one valley). Here k is in the reciprocal axes of the conventional cell. Valleys with a barrier of under 15 meV between them count as one. Where two bands cross, the interpolation can make the crossing look like a valley.", "The sums count the calculated bands' states within 1.2 eV of the band edges, with BoltzTraP2's limit on the Fermi function's argument (fd._FD_XMAX) set to 60. For the second set, our script finds the mean squared velocity at each energy in bins of 0.005 meV, on up to eight randomly shifted k-meshes.", "BoltzTraP2 interpolated the bands from 595 k-points that symmetry leaves distinct, and misses further points near the edges by about 1 meV. The crystal's lattice planes lie up to 8.1 Å apart, so each k-point near a band edge was put on a line of 16 across the zone, at right angles to those planes. As a check, the sums were repeated with lines of half as many, and with a Fourier series that is smoother from one line to the next, each time with other random shifts. That changes the given tables of Seebeck coefficients and conductivities by 5% or less, with a coefficient's size taken as at least 86 μV/K and at most 500. Any that it changes by over 5%, or doesn't give, is null, as is an axis's coefficient wherever its conductivity is. So is any mass or power factor that rests on one, or itself changes by over 10%, or whose best doping isn't settled. The values along an axis are null wherever it conducts under 2% as well as the best, since the fit's errors of a few meV can exceed the bands' own dispersion along it.", "The undoped values hang on the gap, and the coefficient above all on the assumption that electrons and holes have the same relaxation time. At 900 K they hold only for a perfect crystal, since a real one's defects can outnumber so few carriers. At 300 and 600 K so few carriers cross the gap that they aren't given.", "The values without an axis are for grains of all orientations side by side. It can conduct under 5% as well along b as it does at best, so the coefficient there is of little use.", "The remaining notes are on the crystal's structure and ground state.", "At its size, the gap in r²SCAN+rVV10 is typically 20 to 40% too narrow, by our tests, and can be under half the real one."]}, "run_times": {"this_property": ["r²SCAN single point, 2 runs (10 atoms): 20 s (36 k-points) and 43 s (128 k-points) on 4 vCPUs.", "r²SCAN single point with band energies, 2 runs (10 atoms, 36 k-points): 11 s (bands at 11 k-points) and 25 s (bands at 46 k-points) on 4 vCPUs.", "r²SCAN+SOC single point with band energies, 6 runs (10 atoms, 36 k-points): from 20 s (bands at 7 k-points) to 75 s (bands at 76 k-points) on 16 vCPUs, summing to 3.8 min.", "Gaussian-process model of a hybrid's correction to the bands, 3 runs: 2 s each on 4 vCPUs, summing to 6 s.", "HSE06+SOC single point with band energies, 3 runs (10 atoms, 16 k-points, light settings): from 89 s (bands at 9 k-points) to 2.0 min (bands at 12 k-points) on 32 vCPUs (AMD EPYC), summing to 5.2 min.", "r²SCAN+SOC single point with band energies, 4 runs (10 atoms, 36 k-points): from 1.7 min to 2.3 min (both of those: bands at 99 k-points) on 16 vCPUs (Intel Xeon), summing to 8.1 min.", "BoltzTraP2, band interpolation and Boltzmann transport, 3 runs (10 atoms, 14 bands): from 15 s (455 irreducible k-points) to 21 s (595 irreducible k-points) on 4 vCPUs (AMD EPYC), summing to 52 s.", "BoltzTraP2, band interpolation and search for valleys (10 atoms, 14 bands, 204 irreducible k-points): 5 s on 4 vCPUs (AMD EPYC).", "Together these used 6.1 vCPU-hours."]}}